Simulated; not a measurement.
{"formula": "RbNp2F8", "space_group": "C2/m", "property": "electric field gradients and quadrupole couplings", "method": {"name": "r²SCAN+U (U = 1 eV on Np)", "program": "dft", "known_error": "In our tests on 74 crystals, none a known magnet or with a U, 83 quadrupole couplings lay typically 10% from the measured ones, but small ones can be far off, and in four salts with nearly degenerate d orbitals Fe's Mössbauer splittings were mostly 1.6 to 3 times too large."}, "notes": ["The gradients are for atoms at rest. Vzz is the tensor's principal value of largest size. A coupling is the size of eQVzz/h, for the isotope's tabulated quadrupole moment Q (Stone, IAEA, INDC(NDS)-0833, 2021). A site's number counts its element's sites in the structure's order.", "Spin–orbit coupling is left out, which can move the gradients at and beside Np. In our tests it moved some heavy elements' by next to nothing, and Bi's in Bi₂Se₃ by over half.", "The remaining notes are on the crystal's structure and ground state.", "The ground state's moments on neptunium are the spins alone, without the orbital moments that spin–orbit coupling brings. The real moments on neptunium, and their order, may be quite different, or they may vanish.", "r²SCAN+U can choose the wrong magnetic order, or give one to a crystal that really has none."], "caution": "The crystal's structure or ground state is in some doubt; see the notes after the results.", "structure": {"cell": {"a": 7.193, "b": 11.012, "c": 4.457, "beta": 99.35}, "sites": [["Rb", "2a", 0, 0, 0], ["Np", "4h", 0, 0.3236, 0.5], ["F", "4g", 0, 0.2632, 0], ["F", "4i", 0.3991, 0, 0.2338], ["F", "8j", 0.1908, 0.146, 0.5704]], "relaxed_in": "r²SCAN+U (U = 1 eV on Np)", "starting_structure": "a calculated one from the Alexandria database"}, "values": {"sites": {"Rb": {"Vzz_1e21_V_per_m2": 1.36, "asymmetry": 0.64, "Vzz_axis": "at 69° to its shortest bond (to F)", "isotope": "87Rb", "quadrupole_coupling_size_MHz": 4.39, "highest_NQR_line_MHz": 2.34}, "Np": {"Vzz_1e21_V_per_m2": null}, "F1": {"Vzz_1e21_V_per_m2": 4.89, "asymmetry": 0.14}, "F2": {"Vzz_1e21_V_per_m2": 3.83, "asymmetry": 0.66}, "F3": {"Vzz_1e21_V_per_m2": 3.42, "asymmetry": 0.64}}}, "ground_state": {"method": "r²SCAN+U", "program": "dft", "energy_above_hull_meV_per_atom": 10, "magnetic_order": "antiferromagnetic", "kind_of_order_is_decided_in_this_method": false}, "notes_on_the_results": {"notes": ["In 10²¹ V/m², Vzz comes out as +21.0 (asymmetry 0.25) at Np. That isn't given as a value, since the f shell may be partly filled, and this calculation can't be relied on for which of its orbitals are filled.", "The gradients are those of the magnetic state, whose order, uneven filling of the orbitals or slight distortion can give a site a gradient or an asymmetry that the structure's symmetry forbids. Where it makes a site's atoms differ, the largest is given. Vzz runs from +3.25 to +3.42 at F3. An NQR line leaves out the hyperfine field of that order, which would split it.", "The remaining notes are on the crystal's structure and ground state.", "The magnetic order is undecided, since the lowest states are too close to rank with confidence.", "An order of the f orbitals strains the crystal by up to 0.9% and shifts atoms by up to 0.07 Å, which is averaged out in the structure that is given.", "The electrons with a U may settle in several states, and this is the lowest that a search found in this cell."]}, "run_times": {"this_property": ["r²SCAN+U single point with electric field gradients, 2 runs (22 atoms, spin-polarised): 67 s (288 k-points) and 6.9 min (560 k-points) on 16 vCPUs."]}}